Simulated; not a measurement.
{"material": "amorphous Hf₀.₈Dy₀.₂O₁.₉ on 4H-SiC", "family": "amorphous insulators on GaN and silicon carbide", "design": {"channel": "4H-SiC", "host": "Hf", "guest": "Dy", "share": 0.2, "nitrogen": 0}, "what": "one periodic stack of amorphous Hf₀.₈Dy₀.₂O₁.₉ and 4H-SiC(0001), with two interfaces", "formula": "Dy6Hf24C120H24O69Si120", "method": "Quenched from the melt with the learned potential PET-MAD, and partly relaxed in r²SCAN (our DFT code) with the channel's inner planes held. The barriers use this stack's line-up, HSE06 edges for the channel, and dielectric-dependent PBE0 edges for the vibrating glass. The channel is two mirrored halves, whose backs are capped with hydrogen and face each other across a gap.", "check_against_measurements": {"summary": "Barriers for holes were compared with 18 photoemission values from three groups, mostly of simple oxides on GaN. A change of insulator within one group's values was 0.63 eV off, against 1.03 eV for predicting no change, but among the metal oxides alone it was hardly better than predicting no change. Barriers for electrons failed the same check (1.6 eV off, no better than no change), and oxynitrides, the interface's own dipole and the other properties are unchecked.", "properties": {"barrier for holes": {"bar": "missed, with an error in a change of 0.63 eV, where 0.5 was allowed and predicting no change gives 1.03", "least_change_taken_as_resolved": "0.65 eV"}}, "failed": {"barrier for electrons": "an error in a change of 1.63 eV, against a bar of 0.50 and 1.60 for predicting no change"}}, "known_limit": "Against 12 measured cases on GaN and SiC, ten of this method's conduction edges were within about 0.8 eV, as often high as low. MgO's was about 3 eV too low, and that of an oxide of Al and Ti 1.5 eV too high. So a change in the barrier for electrons between insulators was no better than predicting none. Where our DFT code holds a lanthanide's 4f shell in the core, it uses pslibrary's PAW files with an added f projector. That projector was set by agreement with VASP, so a repeat in VASP isn't wholly independent.", "caveats": ["The learned potential treated Dy as Y. DFT has Dy with its 4f shell in the core, so the edges leave out any 4f levels.", "By our own rule, a cell is partly crystallised if its cations' strongest Bragg peak is over half a perfect crystal's. Glassy ones have 0.15 to 0.4 of it, and some lie between.", "The hybrid's gaps of these glasses can miss those of real films by about 2 eV either way. Silica's is 9.9 eV against a measured 8.9 (Afanas'ev and Stesmans, 2000), and MgO's barriers on GaN are 2.3 eV for holes and 0.1 for electrons, against a measured 1.2 and 2.8 (Supardan and colleagues, 2019)."], "against_photoemission": "This very pair wasn't compared. In the check's HfO₂ on 4H-SiC, the insulator's conduction edge over the channel's valence edge is 0.23 eV above one group's measured value, and the barrier for holes is 0.57 eV above one group's measured value. This design may miss by another amount.", "quench_ps": 13.8, "partly_crystallised": false, "strongest_bragg_peak_of_the_cations": 0.211, "barriers_ev": {"electrons": 1.064, "holes": 2.001}, "r2scan_gap_at_one_k_point_ev": 2.557, "largest_force_left_ev_angstrom": 0.057, "structure_from_learned_potential": {"lattice_angstrom": [[9.228, 5.328, 0.0], [-9.228, 5.328, 0.0], [0.0, 0.0, 43.894]], "sites_fractional": [["Si", 0.9957, 0.4974, 0.6252], ["Si", 0.1624, 0.8351, 0.6265], ["Si", 0.0002, 0.0012, 0.6248], ["Si", 0.1655, 0.3348, 0.6245], ["Si", 0.33, 0.6675, 0.6264], ["Si", 0.3306, 0.1667, 0.6259], ["Si", 0.499, 0.5015, 0.6257], ["Si", 0.6654, 0.8357, 0.624], ["Si", 0.5011, 0.0034, 0.6247], ["Si", 0.6631, 0.3336, 0.625], ["Si", 0.8293, 0.6718, 0.6229], ["Si", 0.8343, 0.1654, 0.6229], ["C", 0.1634, 0.6674, 0.6119], ["C", 0.3309, 0.0002, 0.6114], ["C", 0.1659, 0.1677, 0.6107], ["C", 0.333, 0.5026, 0.6111], ["C", 0.4969, 0.8334, 0.6108], ["C", 0.4967, 0.3334, 0.611], ["C", 0.6618, 0.6674, 0.6095], ["C", 0.8335, 0.9987, 0.6096], ["C", 0.6675, 0.1693, 0.61], ["C", 0.8308, 0.5015, 0.611], ["C", 0.9998, 0.8358, 0.6099], ["C", 0.9993, 0.3348, 0.6097], ["Si", 0.1662, 0.667, 0.5678], ["Si", 0.3325, 0.9999, 0.5677], ["Si", 0.1667, 0.1668, 0.5673], ["Si", 0.3336, 0.5009, 0.5676], ["Si", 0.499, 0.8328, 0.5674], ["Si", 0.4991, 0.3332, 0.5675], ["Si", 0.6653, 0.6666, 0.5668], ["Si", 0.8335, 0.9994, 0.5667], ["Si", 0.6667, 0.1672, 0.567], ["Si", 0.833, 0.5, 0.5673], ["Si", 0.0005, 0.8341, 0.567], ["Si", 0.0001, 0.3339, 0.5669], ["C", 0.1667, 0.5, 0.5528], ["C", 0.3333, 0.8333, 0.5528], ["C", 0.1667, 1.0, 0.5528], ["C", 0.3333, 0.3333, 0.5528], ["C", 0.5, 0.6667, 0.5528], ["C", 0.5, 0.1667, 0.5528], ["C", 0.6667, 0.5, 0.5528], ["C", 0.8333, 0.8333, 0.5528], ["C", 0.6667, 1.0, 0.5528], ["C", 0.8333, 0.3333, 0.5528], ["C", 0.0, 0.6667, 0.5528], ["C", 0.0, 0.1667, 0.5528], ["Si", 0.1667, 0.5, 0.5096], ["Si", 0.3333, 0.8333, 0.5096], ["Si", 0.1667, 1.0, 0.5096], ["Si", 0.3333, 0.3333, 0.5096], ["Si", 0.5, 0.6667, 0.5096], ["Si", 0.5, 0.1667, 0.5096], ["Si", 0.6667, 0.5, 0.5096], ["Si", 0.8333, 0.8333, 0.5096], ["Si", 0.6667, 1.0, 0.5096], ["Si", 0.8333, 0.3333, 0.5096], ["Si", 0.0, 0.6667, 0.5096], ["Si", 0.0, 0.1667, 0.5096], ["C", 0.1667, 0.6667, 0.4952], ["C", 0.3333, 0.0, 0.4952], ["C", 0.1667, 0.1667, 0.4952], ["C", 0.3333, 0.5, 0.4952], ["C", 0.5, 0.8333, 0.4952], ["C", 0.5, 0.3333, 0.4952], ["C", 0.6667, 0.6667, 0.4952], ["C", 0.8333, 0.0, 0.4952], ["C", 0.6667, 0.1667, 0.4952], ["C", 0.8333, 0.5, 0.4952], ["C", 0.0, 0.8333, 0.4952], ["C", 0.0, 0.3333, 0.4952], ["Si", 0.1667, 0.6667, 0.4522], ["Si", 0.3333, 0.0, 0.4522], ["Si", 0.1667, 0.1667, 0.4522], ["Si", 0.3333, 0.5, 0.4522], ["Si", 0.5, 0.8333, 0.4522], ["Si", 0.5, 0.3333, 0.4522], ["Si", 0.6667, 0.6667, 0.4522], ["Si", 0.8333, 0.0, 0.4522], ["Si", 0.6667, 0.1667, 0.4522], ["Si", 0.8333, 0.5, 0.4522], ["Si", 0.0, 0.8333, 0.4522], ["Si", 0.0, 0.3333, 0.4522], ["C", 1.0, 0.5, 0.438], ["C", 0.1667, 0.8333, 0.438], ["C", 0.0, 0.0, 0.438], ["C", 0.1667, 0.3333, 0.438], ["C", 0.3333, 0.6667, 0.438], ["C", 0.3333, 0.1667, 0.438], ["C", 0.5, 0.5, 0.438], ["C", 0.6667, 0.8333, 0.438], ["C", 0.5, 1.0, 0.438], ["C", 0.6667, 0.3333, 0.438], ["C", 0.8333, 0.6667, 0.438], ["C", 0.8333, 0.1667, 0.438], ["Si", 1.0, 0.5, 0.3949], ["Si", 0.1667, 0.8333, 0.3949], ["Si", 0.0, 0.0, 0.3949], ["Si", 0.1667, 0.3333, 0.3949], ["Si", 0.3333, 0.6667, 0.3949], ["Si", 0.3333, 0.1667, 0.3949], ["Si", 0.5, 0.5, 0.3949], ["Si", 0.6667, 0.8333, 0.3949], ["Si", 0.5, 1.0, 0.3949], ["Si", 0.6667, 0.3333, 0.3949], ["Si", 0.8333, 0.6667, 0.3949], ["Si", 0.8333, 0.1667, 0.3949], ["C", 0.1667, 0.6667, 0.3805], ["C", 0.3333, 0.0, 0.3805], ["C", 0.1667, 0.1667, 0.3805], ["C", 0.3333, 0.5, 0.3805], ["C", 0.5, 0.8333, 0.3805], ["C", 0.5, 0.3333, 0.3805], ["C", 0.6667, 0.6667, 0.3805], ["C", 0.8333, 0.0, 0.3805], ["C", 0.6667, 0.1667, 0.3805], ["C", 0.8333, 0.5, 0.3805], ["C", 0.0, 0.8333, 0.3805], ["C", 0.0, 0.3333, 0.3805], ["H", 0.1667, 0.6667, 0.3561], ["H", 0.3333, 0.0, 0.3561], ["H", 0.1667, 0.1667, 0.3561], ["H", 0.3333, 0.5, 0.3561], ["H", 0.5, 0.8333, 0.3561], ["H", 0.5, 0.3333, 0.3561], ["H", 0.6667, 0.6667, 0.3561], ["H", 0.8333, 0.0, 0.3561], ["H", 0.6667, 0.1667, 0.3561], ["H", 0.8333, 0.5, 0.3561], ["H", 0.0, 0.8333, 0.3561], ["H", 0.0, 0.3333, 0.3561], ["Si", 0.9996, 0.5058, 0.9978], ["Si", 0.1686, 0.8347, 0.9999], ["Si", 0.0055, 0.0074, 0.0012], ["Si", 0.1721, 0.339, 0.9993], ["Si", 0.334, 0.6695, 0.0023], ["Si", 0.3325, 0.1679, 0.9993], ["Si", 0.5009, 0.4999, 0.0019], ["Si", 0.6679, 0.8315, 0.0013], ["Si", 0.5012, 0.9987, 0.0008], ["Si", 0.6658, 0.3318, 0.999], ["Si", 0.8281, 0.6626, 0.0008], ["Si", 0.8333, 0.1625, 0.9981], ["C", 0.1662, 0.6679, 0.0146], ["C", 0.3341, 0.0013, 0.0139], ["C", 0.1701, 0.1721, 0.015], ["C", 0.3352, 0.5029, 0.0149], ["C", 0.5018, 0.8339, 0.0152], ["C", 0.5006, 0.3324, 0.014], ["C", 0.6661, 0.6653, 0.0156], ["C", 0.835, 0.0004, 0.0147], ["C", 0.6686, 0.1669, 0.0132], ["C", 0.8317, 0.4981, 0.0141], ["C", 0.9996, 0.8335, 0.013], ["C", 0.0004, 0.3353, 0.0114], ["Si", 0.1661, 0.6667, 0.0575], ["Si", 0.3333, 0.0003, 0.0572], ["Si", 0.1674, 0.168, 0.0576], ["Si", 0.3334, 0.5002, 0.0578], ["Si", 0.5004, 0.8336, 0.0579], ["Si", 0.5002, 0.3328, 0.0573], ["Si", 0.6667, 0.6664, 0.0581], ["Si", 0.8337, 0.0006, 0.0575], ["Si", 0.6674, 0.1671, 0.0569], ["Si", 0.8329, 0.4992, 0.0572], ["Si", 0.9999, 0.8332, 0.057], ["Si", 0.9998, 0.3336, 0.0561], ["C", 0.1667, 0.5, 0.0716], ["C", 0.3333, 0.8333, 0.0716], ["C", 0.1667, 1.0, 0.0716], ["C", 0.3333, 0.3333, 0.0716], ["C", 0.5, 0.6667, 0.0716], ["C", 0.5, 0.1667, 0.0716], ["C", 0.6667, 0.5, 0.0716], ["C", 0.8333, 0.8333, 0.0716], ["C", 0.6667, 1.0, 0.0716], ["C", 0.8333, 0.3333, 0.0716], ["C", 0.0, 0.6667, 0.0716], ["C", 0.0, 0.1667, 0.0716], ["Si", 0.1667, 0.5, 0.1147], ["Si", 0.3333, 0.8333, 0.1147], ["Si", 0.1667, 1.0, 0.1147], ["Si", 0.3333, 0.3333, 0.1147], ["Si", 0.5, 0.6667, 0.1147], ["Si", 0.5, 0.1667, 0.1147], ["Si", 0.6667, 0.5, 0.1147], ["Si", 0.8333, 0.8333, 0.1147], ["Si", 0.6667, 1.0, 0.1147], ["Si", 0.8333, 0.3333, 0.1147], ["Si", 0.0, 0.6667, 0.1147], ["Si", 0.0, 0.1667, 0.1147], ["C", 0.1667, 0.6667, 0.1291], ["C", 0.3333, 0.0, 0.1291], ["C", 0.1667, 0.1667, 0.1291], ["C", 0.3333, 0.5, 0.1291], ["C", 0.5, 0.8333, 0.1291], ["C", 0.5, 0.3333, 0.1291], ["C", 0.6667, 0.6667, 0.1291], ["C", 0.8333, 0.0, 0.1291], ["C", 0.6667, 0.1667, 0.1291], ["C", 0.8333, 0.5, 0.1291], ["C", 0.0, 0.8333, 0.1291], ["C", 0.0, 0.3333, 0.1291], ["Si", 0.1667, 0.6667, 0.1721], ["Si", 0.3333, 0.0, 0.1721], ["Si", 0.1667, 0.1667, 0.1721], ["Si", 0.3333, 0.5, 0.1721], ["Si", 0.5, 0.8333, 0.1721], ["Si", 0.5, 0.3333, 0.1721], ["Si", 0.6667, 0.6667, 0.1721], ["Si", 0.8333, 0.0, 0.1721], ["Si", 0.6667, 0.1667, 0.1721], ["Si", 0.8333, 0.5, 0.1721], ["Si", 0.0, 0.8333, 0.1721], ["Si", 0.0, 0.3333, 0.1721], ["C", 1.0, 0.5, 0.1863], ["C", 0.1667, 0.8333, 0.1863], ["C", 0.0, 0.0, 0.1863], ["C", 0.1667, 0.3333, 0.1863], ["C", 0.3333, 0.6667, 0.1863], ["C", 0.3333, 0.1667, 0.1863], ["C", 0.5, 0.5, 0.1863], ["C", 0.6667, 0.8333, 0.1863], ["C", 0.5, 1.0, 0.1863], ["C", 0.6667, 0.3333, 0.1863], ["C", 0.8333, 0.6667, 0.1863], ["C", 0.8333, 0.1667, 0.1863], ["Si", 1.0, 0.5, 0.2295], ["Si", 0.1667, 0.8333, 0.2295], ["Si", 0.0, 0.0, 0.2295], ["Si", 0.1667, 0.3333, 0.2295], ["Si", 0.3333, 0.6667, 0.2295], ["Si", 0.3333, 0.1667, 0.2295], ["Si", 0.5, 0.5, 0.2295], ["Si", 0.6667, 0.8333, 0.2295], ["Si", 0.5, 1.0, 0.2295], ["Si", 0.6667, 0.3333, 0.2295], ["Si", 0.8333, 0.6667, 0.2295], ["Si", 0.8333, 0.1667, 0.2295], ["C", 0.1667, 0.6667, 0.2438], ["C", 0.3333, 0.0, 0.2438], ["C", 0.1667, 0.1667, 0.2438], ["C", 0.3333, 0.5, 0.2438], ["C", 0.5, 0.8333, 0.2438], ["C", 0.5, 0.3333, 0.2438], ["C", 0.6667, 0.6667, 0.2438], ["C", 0.8333, 0.0, 0.2438], ["C", 0.6667, 0.1667, 0.2438], ["C", 0.8333, 0.5, 0.2438], ["C", 0.0, 0.8333, 0.2438], ["C", 0.0, 0.3333, 0.2438], ["H", 0.1667, 0.6667, 0.2682], ["H", 0.3333, 0.0, 0.2682], ["H", 0.1667, 0.1667, 0.2682], ["H", 0.3333, 0.5, 0.2682], ["H", 0.5, 0.8333, 0.2682], ["H", 0.5, 0.3333, 0.2682], ["H", 0.6667, 0.6667, 0.2682], ["H", 0.8333, 0.0, 0.2682], ["H", 0.6667, 0.1667, 0.2682], ["H", 0.8333, 0.5, 0.2682], ["H", 0.0, 0.8333, 0.2682], ["H", 0.0, 0.3333, 0.2682], ["O", 0.3845, 0.9124, 0.7194], ["O", 0.5615, 0.9119, 0.8391], ["Hf", 0.8171, 0.3748, 0.8534], ["O", 0.8206, 0.1359, 0.9607], ["Hf", 0.0148, 0.9783, 0.8746], ["O", 0.8199, 0.8528, 0.7161], ["O", 0.3362, 0.6761, 0.9643], ["O", 0.9975, 0.1103, 0.9081], ["O", 0.3169, 0.9517, 0.8508], ["O", 0.1933, 0.3294, 0.794], ["O", 0.0802, 0.5812, 0.7201], ["O", 0.6929, 0.0231, 0.7096], ["Hf", 0.4524, 0.0692, 0.75], ["O", 0.5118, 0.0079, 0.6614], ["O", 0.4065, 0.2749, 0.8453], ["Hf", 0.0962, 0.6897, 0.7598], ["O", 0.2833, 0.8401, 0.774], ["Hf", 0.0775, 0.3169, 0.7543], ["O", 0.2431, 0.4223, 0.7261], ["Dy", 0.8017, 0.7035, 0.8227], ["O", 0.5076, 0.6962, 0.7125], ["O", 0.2252, 0.082, 0.8972], ["O", 0.1723, 0.8304, 0.9619], ["O", 0.1652, 0.3429, 0.6615], ["O", 0.0666, 0.8298, 0.7264], ["O", 0.4427, 0.0158, 0.9097], ["O", 0.6097, 0.2399, 0.7288], ["O", 0.8436, 0.1563, 0.6597], ["O", 0.125, 0.0271, 0.7798], ["Dy", 0.5004, 0.3313, 0.6975], ["O", 0.1579, 0.7492, 0.9058], ["O", 0.4059, 0.7218, 0.9063], ["O", 0.8235, 0.5208, 0.9086], ["O", 0.9994, 0.7919, 0.8537], ["O", 0.32, 0.1693, 0.9624], ["Dy", 0.7555, 0.2447, 0.6945], ["O", 0.7899, 0.8518, 0.7901], ["O", 0.5779, 0.0191, 0.7821], ["O", 0.2452, 0.6939, 0.8253], ["Hf", 0.6622, 0.681, 0.6925], ["Hf", 0.1284, 0.458, 0.8225], ["O", 0.5785, 0.6351, 0.8494], ["Hf", 0.8353, 0.9515, 0.9355], ["Hf", 0.1488, 0.7395, 0.8598], ["O", 0.2873, 0.384, 0.9076], ["Hf", 0.499, 0.8615, 0.6934], ["O", 0.2703, 0.4541, 0.85], ["O", 0.7099, 0.5383, 0.7108], ["O", 0.5646, 0.5981, 0.9087], ["O", 0.5031, 0.3265, 0.9032], ["Hf", 0.643, 0.4774, 0.9309], ["O", 0.5045, 0.5027, 0.964], ["Dy", 0.951, 0.6479, 0.6919], ["O", 0.6576, 0.3271, 0.9608], ["O", 0.9455, 0.7192, 0.78], ["O", 0.0645, 0.0843, 0.7201], ["O", 0.1047, 0.103, 0.84], ["O", 0.9902, 0.4895, 0.6633], ["O", 0.0083, 0.0072, 0.6629], ["O", 0.1448, 0.8389, 0.6644], ["O", 0.0307, 0.5183, 0.8595], ["O", 0.9672, 0.2812, 0.712], ["Hf", 0.3408, 0.8375, 0.9333], ["O", 0.8226, 0.6885, 0.6596], ["O", 0.8108, 0.6448, 0.9633], ["Hf", 0.1652, 0.4802, 0.692], ["O", 0.7489, 0.4821, 0.8326], ["O", 0.3974, 0.107, 0.7954], ["O", 0.3251, 0.163, 0.6639], ["O", 0.0188, 0.0337, 0.964], ["O", 0.0747, 0.4889, 0.7777], ["Hf", 0.9785, 0.6821, 0.9332], ["O", 0.3344, 0.1404, 0.7252], ["Hf", 0.4252, 0.1399, 0.8768], ["Hf", 0.1775, 0.0112, 0.6963], ["O", 0.6893, 0.9615, 0.9081], ["O", 0.6753, 0.8241, 0.9646], ["O", 0.6678, 0.841, 0.6618], ["O", 0.4985, 0.9864, 0.9635], ["Hf", 0.4054, 0.921, 0.8111], ["O", 0.8099, 0.8998, 0.8575], ["O", 0.9198, 0.833, 0.9162], ["O", 0.2002, 0.3575, 0.962], ["O", 0.9987, 0.5362, 0.9614], ["Hf", 0.1898, 0.1912, 0.9317], ["O", 0.3221, 0.6666, 0.6648], ["O", 0.6559, 0.3289, 0.6625], ["O", 0.9222, 0.1139, 0.7656], ["Dy", 0.7731, 0.0402, 0.8038], ["Hf", 0.6033, 0.8154, 0.872], ["Hf", 0.9467, 0.9117, 0.7573], ["O", 0.9037, 0.2835, 0.8263], ["Hf", 0.2483, 0.1773, 0.8075], ["O", 0.5096, 0.5053, 0.6634], ["Hf", 0.8898, 0.0515, 0.6954], ["Hf", 0.4317, 0.4476, 0.8687], ["O", 0.6565, 0.2169, 0.8778], ["Hf", 0.3854, 0.5556, 0.9341], ["Dy", 0.6636, 0.1467, 0.9277]]}, "structure_after_r2scan": {"lattice_angstrom": [[9.228, 5.328, 0.0], [-9.228, 5.328, 0.0], [0.0, 0.0, 43.894]], "sites_fractional": [["Si", 0.9963, 0.4967, 0.6251], ["Si", 0.1628, 0.8341, 0.6261], ["Si", 0.0007, 0.0004, 0.6244], ["Si", 0.1656, 0.3342, 0.6243], ["Si", 0.3309, 0.6668, 0.6259], ["Si", 0.3313, 0.1658, 0.6255], ["Si", 0.4998, 0.5004, 0.6254], ["Si", 0.666, 0.8345, 0.6237], ["Si", 0.5014, 0.0019, 0.6242], ["Si", 0.6638, 0.3322, 0.6247], ["Si", 0.83, 0.6708, 0.6227], ["Si", 0.8348, 0.1646, 0.6228], ["C", 0.1639, 0.6666, 0.6118], ["C", 0.3315, 0.9995, 0.6112], ["C", 0.1665, 0.1674, 0.6106], ["C", 0.3335, 0.5016, 0.611], ["C", 0.4977, 0.8325, 0.6105], ["C", 0.4975, 0.3325, 0.6109], ["C", 0.6626, 0.6666, 0.6094], ["C", 0.8338, 0.9981, 0.6095], ["C", 0.6679, 0.1681, 0.6099], ["C", 0.8314, 0.5008, 0.6109], ["C", 0.0001, 0.8349, 0.6097], ["C", 0.9994, 0.3339, 0.6096], ["Si", 0.1662, 0.6668, 0.5678], ["Si", 0.3326, 0.9996, 0.5676], ["Si", 0.1668, 0.1667, 0.5673], ["Si", 0.3338, 0.5006, 0.5676], ["Si", 0.4991, 0.8325, 0.5673], ["Si", 0.4992, 0.333, 0.5675], ["Si", 0.6653, 0.6664, 0.5668], ["Si", 0.8336, 0.9992, 0.5668], ["Si", 0.6669, 0.1671, 0.567], ["Si", 0.8331, 0.4998, 0.5674], ["Si", 0.0004, 0.834, 0.567], ["Si", 1.0, 0.3338, 0.5669], ["C", 0.1667, 0.5, 0.5528], ["C", 0.3333, 0.8333, 0.5528], ["C", 0.1667, 1.0, 0.5528], ["C", 0.3333, 0.3333, 0.5528], ["C", 0.5, 0.6667, 0.5528], ["C", 0.5, 0.1667, 0.5528], ["C", 0.6667, 0.5, 0.5528], ["C", 0.8333, 0.8333, 0.5528], ["C", 0.6667, 1.0, 0.5528], ["C", 0.8333, 0.3333, 0.5528], ["C", 0.0, 0.6667, 0.5528], ["C", 0.0, 0.1667, 0.5528], ["Si", 0.1667, 0.5, 0.5096], ["Si", 0.3333, 0.8333, 0.5096], ["Si", 0.1667, 1.0, 0.5096], ["Si", 0.3333, 0.3333, 0.5096], ["Si", 0.5, 0.6667, 0.5096], ["Si", 0.5, 0.1667, 0.5096], ["Si", 0.6667, 0.5, 0.5096], ["Si", 0.8333, 0.8333, 0.5096], ["Si", 0.6667, 1.0, 0.5096], ["Si", 0.8333, 0.3333, 0.5096], ["Si", 0.0, 0.6667, 0.5096], ["Si", 0.0, 0.1667, 0.5096], ["C", 0.1667, 0.6667, 0.4952], ["C", 0.3333, 0.0, 0.4952], ["C", 0.1667, 0.1667, 0.4952], ["C", 0.3333, 0.5, 0.4952], ["C", 0.5, 0.8333, 0.4952], ["C", 0.5, 0.3333, 0.4952], ["C", 0.6667, 0.6667, 0.4952], ["C", 0.8333, 0.0, 0.4952], ["C", 0.6667, 0.1667, 0.4952], ["C", 0.8333, 0.5, 0.4952], ["C", 0.0, 0.8333, 0.4952], ["C", 0.0, 0.3333, 0.4952], ["Si", 0.1667, 0.6667, 0.4522], ["Si", 0.3333, 0.0, 0.4522], ["Si", 0.1667, 0.1667, 0.4522], ["Si", 0.3333, 0.5, 0.4522], ["Si", 0.5, 0.8333, 0.4522], ["Si", 0.5, 0.3333, 0.4522], ["Si", 0.6667, 0.6667, 0.4522], ["Si", 0.8333, 0.0, 0.4522], ["Si", 0.6667, 0.1667, 0.4522], ["Si", 0.8333, 0.5, 0.4522], ["Si", 0.0, 0.8333, 0.4522], ["Si", 0.0, 0.3333, 0.4522], ["C", 1.0, 0.5, 0.438], ["C", 0.1667, 0.8333, 0.438], ["C", 0.0, 0.0, 0.438], ["C", 0.1667, 0.3333, 0.438], ["C", 0.3333, 0.6667, 0.438], ["C", 0.3333, 0.1667, 0.438], ["C", 0.5, 0.5, 0.438], ["C", 0.6667, 0.8333, 0.438], ["C", 0.5, 1.0, 0.438], ["C", 0.6667, 0.3333, 0.438], ["C", 0.8333, 0.6667, 0.438], ["C", 0.8333, 0.1667, 0.438], ["Si", 1.0, 0.5, 0.3949], ["Si", 0.1667, 0.8333, 0.3949], ["Si", 0.0, 0.0, 0.3949], ["Si", 0.1667, 0.3333, 0.3949], ["Si", 0.3333, 0.6667, 0.3949], ["Si", 0.3333, 0.1667, 0.3949], ["Si", 0.5, 0.5, 0.3949], ["Si", 0.6667, 0.8333, 0.3949], ["Si", 0.5, 1.0, 0.3949], ["Si", 0.6667, 0.3333, 0.3949], ["Si", 0.8333, 0.6667, 0.3949], ["Si", 0.8333, 0.1667, 0.3949], ["C", 0.1667, 0.6667, 0.3805], ["C", 0.3333, 0.0, 0.3805], ["C", 0.1667, 0.1667, 0.3805], ["C", 0.3333, 0.5, 0.3805], ["C", 0.5, 0.8333, 0.3805], ["C", 0.5, 0.3333, 0.3805], ["C", 0.6667, 0.6667, 0.3805], ["C", 0.8333, 0.0, 0.3805], ["C", 0.6667, 0.1667, 0.3805], ["C", 0.8333, 0.5, 0.3805], ["C", 0.0, 0.8333, 0.3805], ["C", 0.0, 0.3333, 0.3805], ["H", 0.1667, 0.6667, 0.3561], ["H", 0.3333, 0.0, 0.3561], ["H", 0.1667, 0.1667, 0.3561], ["H", 0.3333, 0.5, 0.3561], ["H", 0.5, 0.8333, 0.3561], ["H", 0.5, 0.3333, 0.3561], ["H", 0.6667, 0.6667, 0.3561], ["H", 0.8333, 0.0, 0.3561], ["H", 0.6667, 0.1667, 0.3561], ["H", 0.8333, 0.5, 0.3561], ["H", 0.0, 0.8333, 0.3561], ["H", 0.0, 0.3333, 0.3561], ["Si", 0.9995, 0.5041, 0.9977], ["Si", 0.1685, 0.8332, 0.9997], ["Si", 0.0054, 0.0057, 0.001], ["Si", 0.1716, 0.3374, 0.9989], ["Si", 0.3338, 0.6679, 0.002], ["Si", 0.3325, 0.1664, 0.999], ["Si", 0.501, 0.4988, 0.0017], ["Si", 0.6678, 0.8302, 0.001], ["Si", 0.5009, 0.9973, 0.0004], ["Si", 0.6658, 0.3304, 0.9988], ["Si", 0.8284, 0.6617, 0.0006], ["Si", 0.8334, 0.1611, 0.9977], ["C", 0.1663, 0.6666, 0.0144], ["C", 0.3341, 0.0001, 0.0136], ["C", 0.1699, 0.1707, 0.0147], ["C", 0.3351, 0.5015, 0.0146], ["C", 0.5017, 0.8327, 0.015], ["C", 0.5004, 0.3313, 0.0138], ["C", 0.6661, 0.6644, 0.0154], ["C", 0.8351, 0.9992, 0.0145], ["C", 0.6685, 0.1655, 0.013], ["C", 0.8318, 0.4971, 0.0139], ["C", 0.9998, 0.8326, 0.0128], ["C", 0.0003, 0.334, 0.0111], ["Si", 0.1662, 0.6665, 0.0573], ["Si", 0.3333, 0.0, 0.057], ["Si", 0.1674, 0.1678, 0.0574], ["Si", 0.3334, 0.5, 0.0576], ["Si", 0.5004, 0.8333, 0.0577], ["Si", 0.5001, 0.3326, 0.0571], ["Si", 0.6666, 0.6661, 0.0579], ["Si", 0.8337, 0.0002, 0.0573], ["Si", 0.6674, 0.1667, 0.0567], ["Si", 0.8328, 0.4989, 0.057], ["Si", 0.9999, 0.833, 0.0569], ["Si", 0.9997, 0.3333, 0.056], ["C", 0.1667, 0.5, 0.0716], ["C", 0.3333, 0.8333, 0.0716], ["C", 0.1667, 1.0, 0.0716], ["C", 0.3333, 0.3333, 0.0716], ["C", 0.5, 0.6667, 0.0716], ["C", 0.5, 0.1667, 0.0716], ["C", 0.6667, 0.5, 0.0716], ["C", 0.8333, 0.8333, 0.0716], ["C", 0.6667, 1.0, 0.0716], ["C", 0.8333, 0.3333, 0.0716], ["C", 0.0, 0.6667, 0.0716], ["C", 0.0, 0.1667, 0.0716], ["Si", 0.1667, 0.5, 0.1147], ["Si", 0.3333, 0.8333, 0.1147], ["Si", 0.1667, 1.0, 0.1147], ["Si", 0.3333, 0.3333, 0.1147], ["Si", 0.5, 0.6667, 0.1147], ["Si", 0.5, 0.1667, 0.1147], ["Si", 0.6667, 0.5, 0.1147], ["Si", 0.8333, 0.8333, 0.1147], ["Si", 0.6667, 1.0, 0.1147], ["Si", 0.8333, 0.3333, 0.1147], ["Si", 0.0, 0.6667, 0.1147], ["Si", 0.0, 0.1667, 0.1147], ["C", 0.1667, 0.6667, 0.1291], ["C", 0.3333, 0.0, 0.1291], ["C", 0.1667, 0.1667, 0.1291], ["C", 0.3333, 0.5, 0.1291], ["C", 0.5, 0.8333, 0.1291], ["C", 0.5, 0.3333, 0.1291], ["C", 0.6667, 0.6667, 0.1291], ["C", 0.8333, 0.0, 0.1291], ["C", 0.6667, 0.1667, 0.1291], ["C", 0.8333, 0.5, 0.1291], ["C", 0.0, 0.8333, 0.1291], ["C", 0.0, 0.3333, 0.1291], ["Si", 0.1667, 0.6667, 0.1721], ["Si", 0.3333, 0.0, 0.1721], ["Si", 0.1667, 0.1667, 0.1721], ["Si", 0.3333, 0.5, 0.1721], ["Si", 0.5, 0.8333, 0.1721], ["Si", 0.5, 0.3333, 0.1721], ["Si", 0.6667, 0.6667, 0.1721], ["Si", 0.8333, 0.0, 0.1721], ["Si", 0.6667, 0.1667, 0.1721], ["Si", 0.8333, 0.5, 0.1721], ["Si", 0.0, 0.8333, 0.1721], ["Si", 0.0, 0.3333, 0.1721], ["C", 1.0, 0.5, 0.1863], ["C", 0.1667, 0.8333, 0.1863], ["C", 0.0, 0.0, 0.1863], ["C", 0.1667, 0.3333, 0.1863], ["C", 0.3333, 0.6667, 0.1863], ["C", 0.3333, 0.1667, 0.1863], ["C", 0.5, 0.5, 0.1863], ["C", 0.6667, 0.8333, 0.1863], ["C", 0.5, 1.0, 0.1863], ["C", 0.6667, 0.3333, 0.1863], ["C", 0.8333, 0.6667, 0.1863], ["C", 0.8333, 0.1667, 0.1863], ["Si", 1.0, 0.5, 0.2295], ["Si", 0.1667, 0.8333, 0.2295], ["Si", 0.0, 0.0, 0.2295], ["Si", 0.1667, 0.3333, 0.2295], ["Si", 0.3333, 0.6667, 0.2295], ["Si", 0.3333, 0.1667, 0.2295], ["Si", 0.5, 0.5, 0.2295], ["Si", 0.6667, 0.8333, 0.2295], ["Si", 0.5, 1.0, 0.2295], ["Si", 0.6667, 0.3333, 0.2295], ["Si", 0.8333, 0.6667, 0.2295], ["Si", 0.8333, 0.1667, 0.2295], ["C", 0.1667, 0.6667, 0.2438], ["C", 0.3333, 0.0, 0.2438], ["C", 0.1667, 0.1667, 0.2438], ["C", 0.3333, 0.5, 0.2438], ["C", 0.5, 0.8333, 0.2438], ["C", 0.5, 0.3333, 0.2438], ["C", 0.6667, 0.6667, 0.2438], ["C", 0.8333, 0.0, 0.2438], ["C", 0.6667, 0.1667, 0.2438], ["C", 0.8333, 0.5, 0.2438], ["C", 0.0, 0.8333, 0.2438], ["C", 0.0, 0.3333, 0.2438], ["H", 0.1667, 0.6667, 0.2682], ["H", 0.3333, 0.0, 0.2682], ["H", 0.1667, 0.1667, 0.2682], ["H", 0.3333, 0.5, 0.2682], ["H", 0.5, 0.8333, 0.2682], ["H", 0.5, 0.3333, 0.2682], ["H", 0.6667, 0.6667, 0.2682], ["H", 0.8333, 0.0, 0.2682], ["H", 0.6667, 0.1667, 0.2682], ["H", 0.8333, 0.5, 0.2682], ["H", 0.0, 0.8333, 0.2682], ["H", 0.0, 0.3333, 0.2682], ["O", 0.3862, 0.9127, 0.7182], ["O", 0.5612, 0.8995, 0.8384], ["Hf", 0.8221, 0.3704, 0.8534], ["O", 0.8215, 0.1344, 0.9603], ["Hf", 0.0161, 0.9741, 0.8746], ["O", 0.8251, 0.8516, 0.7155], ["O", 0.3356, 0.6728, 0.964], ["O", 0.9979, 0.1058, 0.9077], ["O", 0.3208, 0.948, 0.8503], ["O", 0.1974, 0.3239, 0.7934], ["O", 0.0872, 0.5833, 0.7196], ["O", 0.697, 0.0243, 0.709], ["Hf", 0.4548, 0.066, 0.7496], ["O", 0.5118, 0.0042, 0.6609], ["O", 0.4094, 0.2707, 0.845], ["Hf", 0.1006, 0.6854, 0.7597], ["O", 0.2892, 0.838, 0.7727], ["Hf", 0.0836, 0.3096, 0.7536], ["O", 0.2482, 0.4178, 0.7254], ["Dy", 0.8059, 0.6979, 0.8225], ["O", 0.5089, 0.6944, 0.7118], ["O", 0.2265, 0.0792, 0.8969], ["O", 0.1714, 0.8277, 0.9616], ["O", 0.1651, 0.3426, 0.6612], ["O", 0.0706, 0.8288, 0.7261], ["O", 0.4429, 0.009, 0.909], ["O", 0.6111, 0.2365, 0.7282], ["O", 0.8443, 0.1556, 0.6596], ["O", 0.1307, 0.027, 0.7786], ["Dy", 0.503, 0.3287, 0.6971], ["O", 0.1573, 0.7436, 0.9056], ["O", 0.4048, 0.7177, 0.9059], ["O", 0.8234, 0.5169, 0.9085], ["O", 0.0038, 0.7887, 0.8532], ["O", 0.3213, 0.1672, 0.962], ["Dy", 0.763, 0.249, 0.6946], ["O", 0.794, 0.8464, 0.79], ["O", 0.5817, 0.0139, 0.7818], ["O", 0.2434, 0.6891, 0.8238], ["Hf", 0.6647, 0.6788, 0.6922], ["Hf", 0.1308, 0.454, 0.8218], ["O", 0.5856, 0.6288, 0.8494], ["Hf", 0.836, 0.948, 0.9355], ["Hf", 0.1525, 0.7362, 0.8596], ["O", 0.2887, 0.3801, 0.9071], ["Hf", 0.5042, 0.8626, 0.6929], ["O", 0.2772, 0.4523, 0.8486], ["O", 0.7134, 0.5361, 0.7103], ["O", 0.5648, 0.5954, 0.9085], ["O", 0.5053, 0.3232, 0.9031], ["Hf", 0.6431, 0.4747, 0.9311], ["O", 0.5045, 0.5006, 0.9637], ["Dy", 0.955, 0.6494, 0.6918], ["O", 0.658, 0.3248, 0.9607], ["O", 0.9496, 0.7155, 0.7796], ["O", 0.0696, 0.0861, 0.7196], ["O", 0.1063, 0.0938, 0.8393], ["O", 0.9917, 0.4893, 0.6633], ["O", 0.0087, 0.0054, 0.6625], ["O", 0.1453, 0.8368, 0.6639], ["O", 0.0352, 0.5152, 0.8589], ["O", 0.972, 0.2825, 0.7122], ["Hf", 0.3396, 0.833, 0.9334], ["O", 0.8238, 0.6866, 0.6593], ["O", 0.8125, 0.6453, 0.9629], ["Hf", 0.1722, 0.482, 0.6919], ["O", 0.7567, 0.4747, 0.8308], ["O", 0.4008, 0.1024, 0.7951], ["O", 0.3268, 0.1617, 0.6636], ["O", 0.0188, 0.0299, 0.9636], ["O", 0.0805, 0.4841, 0.7768], ["Hf", 0.9787, 0.6776, 0.9332], ["O", 0.3377, 0.1391, 0.725], ["Hf", 0.4274, 0.1359, 0.8768], ["Hf", 0.1818, 0.0105, 0.6961], ["O", 0.6924, 0.9592, 0.9074], ["O", 0.6748, 0.8221, 0.9642], ["O", 0.6683, 0.838, 0.6615], ["O", 0.4981, 0.9848, 0.9631], ["Hf", 0.4083, 0.9158, 0.8104], ["O", 0.8129, 0.8972, 0.8563], ["O", 0.9182, 0.828, 0.9155], ["O", 0.1991, 0.3543, 0.9615], ["O", 0.9987, 0.5322, 0.9611], ["Hf", 0.1896, 0.1878, 0.9317], ["O", 0.325, 0.666, 0.6642], ["O", 0.6569, 0.3256, 0.6622], ["O", 0.9231, 0.1068, 0.7651], ["Dy", 0.7758, 0.0335, 0.804], ["Hf", 0.608, 0.8099, 0.8718], ["Hf", 0.9496, 0.908, 0.7571], ["O", 0.907, 0.2787, 0.8259], ["Hf", 0.2518, 0.173, 0.8074], ["O", 0.5123, 0.5038, 0.6631], ["Hf", 0.8938, 0.0517, 0.695], ["Hf", 0.4342, 0.4429, 0.8687], ["O", 0.6571, 0.2122, 0.8774], ["Hf", 0.3846, 0.5519, 0.9339], ["Dy", 0.6623, 0.1422, 0.9277]]}, "definitions": "The barrier for holes is the channel's valence edge less the insulator's, and that for electrons is the insulator's conduction edge less the channel's. By our own rule, the glass's valence edge passes over one filled level for every 20 anions, which in oxides usually puts it 0.2 to 0.7 eV under the highest, and with nitrogen can put it further. Its conduction edge passes over up to as many empty levels that are spread over fewer than ten atoms.", "run_times": ["r²SCAN and HSE06 on the channel's crystal in our DFT code (8 atoms): 8 s on 16 vCPUs (Intel Xeon).", "melt, quench and vibrations of the glass with PET-MAD, 6 runs (87 atoms): 1,244 to 1,996 s each on 4 vCPUs (AMD EPYC).", "r²SCAN relaxation of the glass in our DFT code, 6 runs (87 atoms): 182 to 443 s each on 16 vCPUs (Intel Xeon).", "levels of the glass in our DFT code, once with HSE06 and twice with dielectric-dependent PBE0, 6 runs (87 atoms): 542 to 656 s each on 16 vCPUs (Intel Xeon).", "melt and quench of the insulator on the channel with PET-MAD, 10 runs (267 atoms): 1,197 to 1,462 s each on 16 vCPUs (AMD EPYC).", "r²SCAN relaxation of the stack in our DFT code, 10 runs (363 atoms): 322 to 644 s each on 16 vCPUs (Intel Xeon)."]}